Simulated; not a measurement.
{"series": "Ta adatoms on monolayer h-BN, under strain", "what_changes": "the biaxial strain", "about": "These values are gathered from the members' own records, and the series may have further members that aren't given here. A pair of members is compared in the methods that have both. The methods disagree on it if two put it in opposite orders, each by more than any stated margin, and it's otherwise too close to tell if one is within that margin. Signs are counted likewise. A percentage is null where the mean size is within the margin. Agreement between methods doesn't show that they're right.", "quantities": [{"quantity": "barrier for hopping, in the easiest direction, in eV", "methods_and_checks": ["Plane-wave PAW in the DFT code. Sites and paths were searched on a learned potential that was corrected to each member's first method, and were converged in every semilocal one, while any hybrid's values are single points. A barrier for hopping is the highest saddle on the lowest route that was found from the adatom's lowest site to a copy of it, less that site's energy. On flat faces, mostly of metals, r²SCAN+rVV10's barriers have a median error of 26% against 87 measurements, which misses our mark of 20%. Only 9 of them weren't on metals."], "members": [{"member": "no strain", "note": "Its own record lists a doubt.", "r²SCAN+rVV10": 0.182, "rev-vdW-DF2": 0.086, "PBEsol": 0.293, "HSE06": 0.251}, {"member": "1.5% of biaxial tension", "note": "Its own record lists a doubt.", "r²SCAN+rVV10": 0.18, "rev-vdW-DF2": 0.131, "PBEsol": 0.339, "HSE06": 0.209}, {"member": "3% of biaxial tension", "note": "Its own record lists a doubt.", "rev-vdW-DF2": 0.182, "PBEsol": 0.387}], "agreement": {"margin": 0.02, "all methods": {"on_each_member's_sign": {"agree": 3, "disagree": 0}, "on_each_pair's_order": {"agree": 2, "disagree": 1}}, "PBEsol against rev-vdW-DF2": {"on_each_member's_sign": {"agree": 3, "disagree": 0}, "on_each_pair's_order": {"agree": 3, "disagree": 0}, "mean_difference": 0.207, "mean_absolute_difference_as_percent_of_the_mean_size": 155.4, "mean_absolute_difference_in_changes_between_members_as_percent_of_their_mean_size": 3.1}, "r²SCAN+rVV10 against rev-vdW-DF2": {"on_each_member's_sign": {"agree": 2, "disagree": 0}, "on_each_pair's_order": {"agree": 0, "disagree": 0, "too_close_to_tell": 1}, "mean_difference": 0.0725, "mean_absolute_difference_as_percent_of_the_mean_size": 66.8, "mean_absolute_difference_in_changes_between_members_as_percent_of_their_mean_size": 104.4}, "HSE06 against rev-vdW-DF2": {"on_each_member's_sign": {"agree": 2, "disagree": 0}, "on_each_pair's_order": {"agree": 0, "disagree": 1}, "mean_difference": 0.121, "mean_absolute_difference_as_percent_of_the_mean_size": 112.0, "mean_absolute_difference_in_changes_between_members_as_percent_of_their_mean_size": 193.3}}}, {"quantity": "adsorption energy, in eV", "methods_and_checks": ["Plane-wave PAW in the DFT code. Sites and paths were searched on a learned potential that was corrected to each member's first method, and were converged in every semilocal one, while any hybrid's values are single points. An adsorption energy is from the clean slab and the free atom, and is negative where the atom binds. Against 26 measured adsorption energies of metal atoms, nearly all on metals, r²SCAN+rVV10's median error is 26% (0.53 eV; always guessing the measured median gives 15%), and it binds too strongly in 21. That misses our mark of 10%."], "members": [{"member": "no strain", "note": "Its own record lists a doubt.", "r²SCAN+rVV10": -0.804, "rev-vdW-DF2": -0.692, "PBEsol": -1.122, "HSE06+D3(BJ)": -0.637}, {"member": "1.5% of biaxial tension", "note": "Its own record lists a doubt.", "r²SCAN+rVV10": -0.884, "rev-vdW-DF2": -0.793, "PBEsol": -1.26, "HSE06+D3(BJ)": -0.706}, {"member": "3% of biaxial tension", "note": "Its own record lists a doubt.", "r²SCAN+rVV10": -1.014, "rev-vdW-DF2": -0.933, "PBEsol": -1.419, "HSE06+D3(BJ)": -0.824}], "agreement": {"margin": 0.02, "all methods": {"on_each_member's_sign": {"agree": 3, "disagree": 0}, "on_each_pair's_order": {"agree": 3, "disagree": 0}}, "rev-vdW-DF2 against r²SCAN+rVV10": {"on_each_member's_sign": {"agree": 3, "disagree": 0}, "on_each_pair's_order": {"agree": 3, "disagree": 0}, "mean_difference": 0.0947, "mean_absolute_difference_as_percent_of_the_mean_size": 10.5, "mean_absolute_difference_in_changes_between_members_as_percent_of_their_mean_size": 14.8}, "PBEsol against r²SCAN+rVV10": {"on_each_member's_sign": {"agree": 3, "disagree": 0}, "on_each_pair's_order": {"agree": 3, "disagree": 0}, "mean_difference": -0.366, "mean_absolute_difference_as_percent_of_the_mean_size": 40.7, "mean_absolute_difference_in_changes_between_members_as_percent_of_their_mean_size": 41.4}, "HSE06+D3(BJ) against r²SCAN+rVV10": {"on_each_member's_sign": {"agree": 3, "disagree": 0}, "on_each_pair's_order": {"agree": 3, "disagree": 0}, "mean_difference": 0.178, "mean_absolute_difference_as_percent_of_the_mean_size": 19.8, "mean_absolute_difference_in_changes_between_members_as_percent_of_their_mean_size": 11.0}}}]}